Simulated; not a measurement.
{"formula": "Y5Al2Se2", "space_group": "Cmce", "property": "orbital make-up of the electronic states", "method": {"name": "r²SCAN, with Löwdin's projections of the states", "program": "our DFT code", "known_error": "In our tests on 61 crystals, our DFT code and VASP agreed within 0.05 eV on a centre and 1 point on a share nine times in ten, but another choice of orbitals often changes a share by 10 to 60% of itself, and typically moves a centre by 0.1 eV, or by 0.3 for an early metal's d and 0.7 for a metal's p."}, "notes": ["Our DFT code projects the states on free atoms' orbitals, made orthogonal by Löwdin's method, and our own script averages over energy, so counts and shares are approximate.", "A shell's centre is the mean energy of the middle 80% of its filled states, over all its element's atoms, and its marks are the means around their 10% and 90% points. Its count includes its share of the bonds, so a formally empty shell has one too.", "Energies are from the Fermi level, and states are counted down to −17 eV. A shell may have gaps between its marks, so its centre is a mean and needn't be a level. Weight in a distant band can pull a mark far out, and the centre too.", "Densities of states are of both spins, and are converged to about 5%, except beside narrow peaks and in dips. Those at the Fermi level are averaged over about 0.1 eV, so beside a steep edge they take in its tail.", "The rest of the states lies in shells that aren't named, such as most elements' outer s, or in no orbital, as between the atoms. Most metals' empty p shells aren't projected on, so their neighbours' counts and shares take in part of that weight.", "The d shell of Y is wide enough to take in part of the neighbours' states, so its weight in the filled states and at the Fermi level can be too high.", "These states are calculated without spin–orbit coupling, which would split Se 4p."], "caution": "The crystal's structure or ground state is in some doubt; see the notes after the results.", "structure": {"cell": {"a": 14.926, "b": 7.78, "c": 7.779}, "sites": [["Y", "4a", 0, 0, 0], ["Y", "16g", 0.138, 0.17, 0.3346], ["Al", "8f", 0, 0.1224, 0.6213], ["Se", "8d", 0.2008, 0, 0]], "relaxed_in": "r²SCAN", "starting_structure": "a calculated one from the Alexandria database"}, "values": {"filled_shells": {"Y 4d": {"electrons_per_atom": 2.1, "centre_eV": -2.12, "lower_mark_eV": -6.1, "upper_mark_eV": -0.3}, "Al 3p": {"electrons_per_atom": 2.5, "centre_eV": -1.72, "lower_mark_eV": -4.3, "upper_mark_eV": -0.7}, "Se 4p": {"electrons_per_atom": 4.6, "centre_eV": -4.69, "lower_mark_eV": -5.5, "upper_mark_eV": -3.7}}, "states_at_the_fermi_level_per_eV_per_atom": 0.61, "mean_states_per_eV_per_atom_in_ranges_from_the_fermi_level": {"−1.5 to 0 eV": 0.63, "−0.3 to 0 eV": 0.55, "0 to 0.3 eV": 0.7, "0 to 1.5 eV": 0.7}, "shares_at_the_fermi_level_percent": {"Y 4d": 84, "Al 3p": 6, "Se 4p": 2, "the rest": 9}, "states_at_the_fermi_level_per_eV_per_atom_of_its_element": {"Y 4d": 0.93, "Al 3p": 0.16, "Se 4p": 0.047}}, "ground_state": {"method": "r²SCAN", "program": "our DFT code", "energy_above_hull_meV_per_atom": 68, "magnetic_order": "ferromagnetic"}, "notes_on_the_results": {"notes": ["Within 1.5 eV of the Fermi level the density of states, per eV and atom and averaged over about 0.1 eV, is highest (0.92) at −1.00 eV. It stays above half of that from −1.43 to −0.78 eV. Within 1.5 eV of the Fermi level it is lowest (0.39) at −0.75 eV.", "The remaining notes are on the crystal's structure and ground state.", "DFT often gives a metal weak moments that the real one lacks, so this one's may not be real."]}, "run_times": {"this_property": ["Our DFT code, r²SCAN single point with density of states, 2 runs (18 atoms, 5×5×5 k-mesh, 900-point k-mesh for the density of states, spin-polarised): 2.1 to 3.9 min each on 16 vCPUs (AMD EPYC)."]}}